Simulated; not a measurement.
{"formula": "Ba3Ag4In7", "space_group": "C2/m", "property": "orbital make-up of the electronic states", "method": {"name": "r²SCAN, with Löwdin's projections of the states", "program": "our DFT code", "known_error": "In our tests on 61 crystals, our DFT code and VASP agreed within 0.05 eV on a centre and 1 point on a share nine times in ten, but another choice of orbitals often changes a share by 10 to 60% of itself, and typically moves a centre by 0.1 eV, or by 0.3 for an early metal's d and 0.7 for a metal's p."}, "notes": ["Our DFT code projects the states on free atoms' orbitals, made orthogonal by Löwdin's method, and our own script averages over energy, so counts and shares are approximate.", "A shell's centre is the mean energy of the middle 80% of its filled states, over all its element's atoms, and its marks are the means around their 10% and 90% points. Its count includes its share of the bonds, so a formally empty shell has one too.", "Energies are from the Fermi level, and states are counted down to −12 eV, or −17 for Ba 5p, In 5s and In 5p. A shell may have gaps between its marks, so its centre is a mean and needn't be a level. Weight in a distant band can pull a mark far out, and the centre too.", "Densities of states are of both spins, and are converged to about 5%, except beside narrow peaks and in dips. Those at the Fermi level are averaged over about 0.1 eV, so beside a steep edge they take in its tail.", "The rest of the states lies in shells that aren't named, such as most elements' outer s, or in no orbital, as between the atoms. Most metals' empty p shells aren't projected on, so their neighbours' counts and shares take in part of that weight.", "The empty d shell of Ba is projected on for the shares, and not for the counts.", "The d shell of Ba is wide enough to take in part of the neighbours' states, so its weight at the Fermi level can be too high.", "These states are calculated without spin–orbit coupling, which would split Ba 5p and In 5p."], "values": {"filled_shells": {"Ba 5p": {"electrons_per_atom": 6.0, "centre_eV": -13.85, "lower_mark_eV": -14.2, "upper_mark_eV": -13.2}, "Ag 4d": {"electrons_per_atom": 9.8, "centre_eV": -5.04, "lower_mark_eV": -5.6, "upper_mark_eV": -4.4}, "In 5s": {"electrons_per_atom": 1.4, "centre_eV": -5.3, "lower_mark_eV": -7.6, "upper_mark_eV": -1.8}, "In 5p": {"electrons_per_atom": 2.4, "centre_eV": -2.4, "lower_mark_eV": -6.9, "upper_mark_eV": -0.4}}, "states_at_the_fermi_level_per_eV_per_atom": 0.54, "mean_states_per_eV_per_atom_in_ranges_from_the_fermi_level": {"−1.5 to 0 eV": 0.47, "−0.3 to 0 eV": 0.47, "0 to 0.3 eV": 0.49, "0 to 1.5 eV": 0.46}, "shares_at_the_fermi_level_percent": {"In 5p": 54, "Ba 5d": 27, "In 5s": 7, "Ag 4d": 3, "the rest": 9}, "states_at_the_fermi_level_per_eV_per_atom_of_its_element": {"Ba 5d": 0.67, "Ag 4d": 0.053, "In 5s": 0.079, "In 5p": 0.58}}, "structure": {"cell": {"a": 17.635, "b": 4.919, "c": 10.596, "beta": 123.84}, "sites": [["Ba", "2a", 0, 0, 0], ["Ba", "4i", 0.3054, 0, 0.3081], ["Ag", "4i", 0.1279, 0, 0.8477], ["Ag", "4i", 0.3401, 0, 0.7112], ["In", "2c", 0, 0, 0.5], ["In", "4i", 0.147, 0, 0.4199], ["In", "4i", 0.325, 0, 0.9742], ["In", "4i", 0.5009, 0, 0.7118]], "relaxed_in": "r²SCAN", "starting_structure": "a calculated one from the Alexandria database"}, "ground_state": {"method": "r²SCAN", "program": "our DFT code", "energy_above_hull_meV_per_atom": 60, "magnetic_order": "none"}, "notes_on_the_results": {"notes": ["Within 1.5 eV of the Fermi level the density of states, per eV and atom and averaged over about 0.1 eV, is highest (0.55) at −0.95 eV. Within 1.5 eV of the Fermi level it is lowest (0.35) at +1.45 eV."]}, "run_times": {"this_property": ["Our DFT code, r²SCAN single point with density of states, 2 runs (14 atoms, 8×8×8 k-mesh, 15×15×15 k-mesh for the density of states): 4.8 min each on 16 vCPUs (AMD EPYC).", "Of these, the runs added for the analysis of the shells (methods run: r²SCAN) used 77 vCPU-minutes.", "Of these, the runs added for the analysis of the Fermi level (methods run: r²SCAN) used 77 vCPU-minutes.", "A calculation may also rest on runs that weren't added for it."]}}